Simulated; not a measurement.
{"formula": "ZrMn2", "space_group": "R-3m", "property": "relaxed structure and formation energy", "method": {"name": "r²SCAN", "program": "dft", "known_error": "On magnetic metals in our tests, it missed measured formation enthalpies by 0.08 eV per atom and volumes by 2% on average. Its competing phases and elements may have used any of our builds. Put on one zero, their energies agreed within 0.13 meV per atom in nine of ten, but about one magnetic run in fifty ended in another state."}, "notes": ["A learned potential took the relaxation's first steps, and DFT finished it. No distortion of lower symmetry was looked for, except any that an order of spins or orbitals brings, so the crystal may be unstable against one.", "The hull is built from a list of measured and predicted phases of these elements, in the same method. Most of those were relaxed by a learned potential and then loosely by DFT, which in a few left the potential's cell as it was.", "In our tests the cohesive energies of 22 transition metals missed by 0.4 eV per atom on average, and a compound carries its elements' errors in proportion.", "The states at the Fermi level are averaged over about 0.1 eV.", "A label such as Mn1 counts that element's sites, in the structure's order.", "The formation energy is relative to ω-Zr (lower in r²SCAN than its usual form) and antiferromagnetic δ-Mn (lower in r²SCAN than its usual form).", "r²SCAN can give a metal moments that are too large, or that the real one lacks, and can choose the wrong order.", "r²SCAN's large moments on Mn made several metals' volumes over 5% too large in our tests."], "caution": "Some of these results are doubtful; see the notes after them.", "values": {"formation_energy_eV_per_atom": -0.137, "energy_above_hull_meV_per_atom": 34, "cohesive_energy_eV_per_atom": 4.19, "band_gap_eV": 0.0, "states_at_fermi_level_per_eV_per_atom": 0.8, "unenhanced_sommerfeld_coefficient_mJ_per_K2_per_mol_of_atoms": 1.88, "density_g_per_cm3": 6.72, "volume_Å3_per_atom": 16.56, "magnetic_order": "ferrimagnetic", "kind_of_order_is_decided_in_this_method": true, "net_moment_μB_per_formula_unit": 2.16, "dimensions_of_bonding": 3, "is_polar": false, "nearest_neighbours_Å": {"Mn–Mn": 2.55, "Zr–Mn": 2.98}, "neighbours": {"Zr": "12 Mn (3 at 2.98, 6 at 3.06 and 3 at 3.10 Å) and 4 Zr (1 at 3.08 and 3 at 3.22 Å)", "Mn1": "6 Mn at 2.55 Å and 6 Zr at 3.10 Å [icosahedron]", "Mn2": "6 Mn (2 at 2.55 and 4 at 2.65 Å) and 6 Zr (2 at 2.98 and 4 at 3.06 Å) [icosahedron]"}, "lowest_mixture_of_other_formulas": [{"formula": "Zr6Mn23", "space_group": "Fm-3m", "share_of_atoms": 0.569, "formation_energy_eV_per_atom": -0.103, "structure_is_by_analogy": true}, {"formula": "ZrMn", "space_group": "I-4m2", "share_of_atoms": 0.431, "formation_energy_eV_per_atom": -0.104, "structure_is_by_analogy": true}], "energy_above_that_mixture_meV_per_atom": -33}, "measured": ["Measured on ZrMn2 (P63/mmc): formation enthalpy -66.6 kJ/mol (high-temperature drop calorimetry)."], "structure": {"cell": {"a": 5.293, "c": 12.285}, "sites": [["Zr", "6c", 0, 0, 0.3745], ["Mn", "3a", 0, 0, 0], ["Mn", "9d", 0.5, 0, 0.5]], "relaxed_in": "r²SCAN", "before_relaxation": {"source": "a calculated one from the Open Quantum Materials Database", "space_group": "Fd-3m", "origin_choice": 2, "cell": {"a": 6.997}, "sites": [["Zr", "8a", 0.125, 0.125, 0.125], ["Mn", "16d", 0.5, 0.5, 0.5]]}}, "notes_on_the_results": {"notes": ["The crystal's relaxation began in space group Fd-3m with 6 atoms in the primitive cell, and didn't keep that symmetry.", "The crystal lies 34 meV per atom above another structure of this formula, one from the Materials Project in space group P6_3/mmc. That structure has a formation energy of −0.171 eV per atom and 16.6 Å³ per atom, and is listed with 12 atoms in its primitive cell. On its own mesh of k-points, that structure's gap is zero in r²SCAN."]}, "run_times": {"relaxation_and_ground_state": ["The learned potential PET-OMat, first guess at the structure, which DFT may not use (6 atoms): 9 s on 4 vCPUs (AMD EPYC).", "r²SCAN single point, 4 runs (6 atoms, spin-polarised): from 11 s (432 k-points, light settings) to 27 s (5×5×5 k-mesh) on 4 vCPUs (AMD EPYC), summing to 61 s.", "r²SCAN relaxation, 2 runs (6 atoms, spin-polarised, 5 steps): 13 s (432 k-points) and 14 s (7×7×7 k-mesh) on 4 vCPUs (AMD EPYC).", "r²SCAN relaxation, 4 runs (spin-polarised): from 12 s (6 atoms, 432 k-points, 6 steps) to 24 s (12 atoms, 216 k-points, 7 steps) on 16 vCPUs (AMD EPYC), summing to 70 s.", "r²SCAN single point, 23 runs: from 5 s (6 atoms, 8×8×8 k-mesh, light settings) to 29 s (12 atoms, 256 k-points, spin-polarised, light settings) on 4 vCPUs (AMD EPYC), summing to 5.3 min.", "r²SCAN single point, 8 runs (spin-polarised): from 10 s to 20 s (both of those: 12 atoms, 216 k-points, light settings) on 16 vCPUs (AMD EPYC), summing to 2.0 min.", "r²SCAN single point with band energies (6 atoms, 1,024 k-points, bands at 247 k-points, spin-polarised): 12 s on 16 vCPUs (AMD EPYC).", "Together these used 82 vCPU-minutes."]}}